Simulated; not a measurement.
{"formula": "Sr3MgPtO6", "space_group": "R-3c", "property": "band gap under pressure", "method": {"name": "r²SCAN, from cells of slightly less and more volume with the shape and atoms relaxed, at 0 K", "program": "dft", "known_error": "In our tests of r²SCAN on nine mostly stiff crystals without moments, the gap's dE/d ln V was on average 1.0 eV from the measured one and its dE/dP 7 meV per GPa, though a soft crystal's error per GPa can be many times that."}, "notes": ["The slopes leave out spin–orbit coupling, which can change them.", "The remaining notes are on the crystal's structure and ground state.", "In our tests on compounds of Rh, Ir, Pd, Pt or Au with oxygen or a halogen, the gap in r²SCAN was typically 30 to 50% narrower than HSE06's, which may itself be too wide."], "values": {"gap_slope_with_pressure_meV_per_GPa": 16.0, "gap_slope_with_log_volume_eV": -1.91, "least_direct_gap_slope_with_log_volume_eV": -1.99, "hydrostatic_bulk_modulus_GPa": 119}, "structure": {"cell": {"a": 9.637, "c": 11.114}, "sites": [["Sr", "18e", 0.3655, 0, 0.25], ["Mg", "6a", 0, 0, 0.25], ["Pt", "6b", 0, 0, 0], ["O", "36f", 0.0211, 0.1724, 0.3841]], "relaxed_in": "r²SCAN", "starting_structure": "a measured one from the Crystallography Open Database"}, "ground_state": {"method": "r²SCAN", "program": "dft", "energy_above_hull_meV_per_atom": 0, "band_gap_eV": 3.16, "band_gap_with_spin_orbit_eV": 3.09, "magnetic_order": "none"}, "notes_on_the_results": {"notes": ["With 2% less and more volume (steps of 0.02 in ln V), and the shape and atoms relaxed, the pressure changes by +2.49 and −2.28 GPa, which is a bulk modulus of 119 GPa. Each 1% of volume changes a by 0.35% and c by 0.29%.", "The r²SCAN gap changes by +38 meV when squeezed and by −38 meV when stretched, so dE/d ln V is −1.91 eV and dE/dP is 16.0 meV per GPa.", "The least direct gap changes by +40 meV when squeezed and by −40 meV when stretched, so its dE/d ln V is −1.99 eV and its dE/dP is 16.7 meV per GPa."]}, "run_times": {"this_property": ["r²SCAN relaxation in a fixed cell, 5 runs (22 atoms, 128 k-points): from 7 s (1 step) to 17 s (4 steps) on 16 vCPUs (AMD EPYC), summing to 58 s.", "r²SCAN single point with band energies, 3 runs (22 atoms, 32 k-points): from 18 s to 19 s (both of those: bands at 26 k-points) on 4 vCPUs (AMD EPYC), summing to 55 s.", "Together these used 19 vCPU-minutes."]}}